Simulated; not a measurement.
{"formula": "AgAlS2", "space_group": "R3m", "property": "band gap under pressure", "method": {"name": "r²SCAN, from cells of slightly less and more volume with the shape and atoms relaxed, at 0 K", "program": "dft", "known_error": "In our tests of r²SCAN on nine mostly stiff crystals without moments, the gap's dE/d ln V was on average 1.0 eV from the measured one and its dE/dP 7 meV per GPa, though a soft crystal's error per GPa can be many times that."}, "notes": ["The remaining notes are on the crystal's structure and ground state.", "r²SCAN puts Cu's and Ag's filled d levels too high, so such a compound's gap is typically 0.6 to 1.1 eV too narrow, and can close."], "caution": "Some of these results are doubtful; see the notes after them.", "values": {"gap_slope_with_pressure_meV_per_GPa": 34.9, "gap_slope_with_log_volume_eV": -2.88, "least_direct_gap_slope_with_log_volume_eV": -2.75, "hydrostatic_bulk_modulus_GPa": 82.6}, "structure": {"cell": {"a": 3.517, "c": 20.664}, "sites": [["Ag", "3a", 0, 0, 0], ["Al", "3a", 0, 0, 0.1563], ["S", "3a", 0, 0, 0.4226], ["S", "3a", 0, 0, 0.8832]], "relaxed_in": "r²SCAN", "starting_structure": "a calculated one from the Materials Project"}, "ground_state": {"method": "r²SCAN", "program": "dft", "energy_above_hull_meV_per_atom": 89, "band_gap_eV": 2.17, "magnetic_order": "none"}, "notes_on_the_results": {"notes": ["With 2% less and more volume (steps of 0.02 in ln V), and the shape and atoms relaxed, the pressure changes by +1.72 and −1.58 GPa, which is a bulk modulus of 82.6 GPa. Each 1% of volume changes a by 0.39% and c by 0.23%.", "The r²SCAN gap changes by +54 meV when squeezed and by −62 meV when stretched, so dE/d ln V is −2.88 eV and dE/dP is 34.9 meV per GPa.", "The least direct gap changes by +54 meV when squeezed and by −56 meV when stretched, so its dE/d ln V is −2.75 eV and its dE/dP is 33.3 meV per GPa.", "A small strain leads to a lower energy, so the structure may be unstable, and these results are for it with its symmetry kept.", "The remaining notes are on the crystal's structure and ground state.", "The crystal lies 89 meV per atom above another structure of this formula, a measured one (COD 1509153) in space group I-42d."]}, "run_times": {"this_property": ["r²SCAN relaxation in a fixed cell, 5 runs (4 atoms, 578 k-points): from 9 s (4 steps) to 14 s (1 step) on 4 vCPUs, summing to 56 s.", "r²SCAN single point with band energies, 3 runs (4 atoms, 196 k-points): from 8 s (bands at 58 k-points) to 8 s (bands at 37 k-points) on 4 vCPUs (Intel Xeon), summing to 24 s.", "Together these used 5.3 vCPU-minutes."]}}